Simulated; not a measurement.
{"formula": "Ca3Al2Si3O12", "space_group": "Ia-3d", "property": "the electronic and static permittivities, Born charges and optical vibrations at Γ", "method": {"name": "the dielectric response, starting from the crystal as relaxed in HSE06", "program": "our DFT code", "run_in": "HSE06", "as_run": ["Our DFT code calculated the response to a field and the vibrations at Γ by perturbation theory in HSE06, for the relaxed crystal. The force constants come from a coarser k-mesh than usual, and are corrected by the change that r²SCAN shows between the two."], "by_quantity": ["birefringence: HSE06, of the electrons alone, at long wavelengths; in size", "refractive index: HSE06, of the electrons alone, at long wavelengths"], "in_general": "Perturbation theory gives the electronic permittivity and, except in most magnets, the Born charges. Where it can't take the ground state's functional, another stands in. Harmonic vibrations give the ions' part. Against measurements, r²SCAN's electronic permittivity was typically 5% off (HSE06's 2%), at worst 31% high or 66% low, and the top frequency 3%. Across 120 crystals, r²SCAN's static permittivity was typically 4% off below 20, and 21% above. Our DFT code gives the electrons' response and force constants. A repeat uses VASP. Our own scripts take slopes where runs give only forces or Berry phases, impose symmetry and sum rules, find the modes, and apply Gonze and Lee's formulas."}, "notes": ["Our DFT code calculated the response to a field and the vibrations at Γ by perturbation theory in HSE06, for the relaxed crystal. The force constants come from a coarser k-mesh than usual, and are corrected by the change that r²SCAN shows between the two."], "values": {"electronic_permittivity": 2.98, "static_permittivity": 8.8, "refractive_index": 1.725, "birefringence": 0, "lowest_optical_vibration_at_Γ_in_cm⁻¹": 150, "highest_vibration_at_Γ_without_the_longitudinal_shift_in_cm⁻¹": 1015, "highest_vibration_at_Γ_with_the_longitudinal_shift_in_cm⁻¹": 1015}, "structure": {"cell": {"a": 11.849}, "sites": [["Ca", "24c", 0.125, 0, 0.25], ["Al", "16a", 0, 0, 0], ["Si", "24d", 0.375, 0, 0.25], ["O", "96h", 0.0382, 0.0447, 0.6513]], "relaxed_in": "HSE06", "starting_structure": "a measured one from the Crystallography Open Database"}, "notes_on_the_results": {"notes": ["Electronic permittivity ε∞, with the ions held: 2.98. Well below the gap and above the vibrations, the mean gives a refractive index of 1.725.", "Born charges in e, as means over directions: Ca +2.38 (principal values +2.08, +2.42 and +2.65), Al +3.20 (principal values +2.85, +3.37 and +3.37), Si +3.17, O −1.92 (principal values −2.48, −1.69 and −1.59).", "Static permittivity, with the ions free and the cell held: 8.77. Of the 5.79 that the ions add to the mean, 1.97 comes from the vibration at 435 cm⁻¹ (kinetic energy 51% Al, 31% O and 16% Ca), 1.14 from that at 387 cm⁻¹ (48% O and 42% Al) and 0.58 from that at 180 cm⁻¹ (41% O, 30% Ca, 15% Si and 15% Al). The lowest vibration that adds 0.1 or more is at 150 cm⁻¹ (75% Ca, 14% O and 11% Al), and adds 0.30. The polar vibrations' mean frequency, weighted by what each adds and taken over inverse squares, is 295 cm⁻¹.", "Optical vibrations at Γ, without the longitudinal shift, run from 150 to 1015 cm⁻¹, and number 237. The lowest one's kinetic energy is 75% Ca, 14% O and 11% Al, and the highest one's 60% O and 40% Si. With the field that a long polar wave brings, the polar vibrations reach 1008 cm⁻¹ at most, so the highest frequency is still the 1015 of one that isn't polar."]}, "run_times": {"this_calculation": ["Our DFT code, HSE06 DFPT Γ-point phonons with their ground state (80 atoms, 2×2×2 k-mesh): 6.5 min on 32 vCPUs (AMD EPYC).", "Our DFT code, r²SCAN DFPT Γ-point phonons with their ground state, 2 runs (80 atoms): 40 s (2×2×2 k-mesh) and 2.6 min (3×3×3 k-mesh) on 16 vCPUs (AMD EPYC).", "Our DFT code, HSE06 single point (80 atoms, 2×2×2 k-mesh): 1.7 min on 16 vCPUs (Intel Xeon).", "Our DFT code, HSE06 DFPT permittivity and Born charges with their ground state (80 atoms, 2×2×2 k-mesh): 4.4 min on 32 vCPUs (AMD EPYC).", "Together these used 7.1 vCPU-hours."]}}